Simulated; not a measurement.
{"formula": "CrIrP", "space_group": "Pnma", "property": "Mössbauer parameters", "of": {"nucleus": "193Ir"}, "method": {"name": "r²SCAN", "program": "dft", "known_error": "These runs use the DFT code's usual PAW data, as the ground state did."}, "notes": ["The hyperfine field rests on the calculated magnetic order, leaves out its orbital and dipolar parts, which can be as large, and isn't given as a value. It has hardly been tested at this nucleus, and may be several times off.", "Spin–orbit coupling is left out, which can move the gradients at and beside Ir. In our tests it moved some heavy elements' by next to nothing, and Bi's in Bi₂Se₃ by over half.", "The gradients are those of the magnetic state, whose order, uneven filling of the orbitals or slight distortion can give a site a gradient or an asymmetry that the structure's symmetry forbids.", "Where the asymmetry is near 1, the signs and Vzz's axis say little.", "A range runs over a site's atoms, which the magnetic state makes differ.", "The remaining notes are on the crystal's structure and ground state.", "r²SCAN can give a metal moments that are too large, or that the real one lacks, and can choose the wrong order.", "r²SCAN's large moments on Cr made several metals' volumes over 5% too large in our tests."], "caution": "The crystal's structure or ground state is in some doubt; see the notes after the results.", "structure": {"cell": {"a": 6.23, "b": 3.72, "c": 7.084}, "sites": [["Cr", "4c", 0.0247, 0.25, 0.1613], ["Ir", "4c", 0.154, 0.25, 0.5719], ["P", "4c", 0.2716, 0.25, 0.876]], "relaxed_in": "r²SCAN", "starting_structure": "a calculated one from the Alexandria database"}, "values": {"sites": {"Ir": {"isomer_shift_mm_per_s": {"from": -0.36, "to": -0.33}, "quadrupole_splitting_mm_per_s": -1.61, "Vzz_1e21_V_per_m2": {"from": -9.45, "to": -9.03}, "asymmetry": {"from": 0.86, "to": 0.96}, "contact_hyperfine_field_T": null}}}, "ground_state": {"method": "r²SCAN", "program": "dft", "energy_above_hull_meV_per_atom": 0, "magnetic_order": "antiferromagnetic"}, "notes_on_the_results": {"notes": ["The parameters are for atoms at rest. Velocities are for the γ ray of 73 keV. The splitting has the sign of eQVzz, for the ground level's tabulated quadrupole moment Q of +751 mb (Stone, IAEA, INDC(NDS)-0833, 2021).", "At Ir the calculation gives a contact hyperfine field of size 2.2 to 40.8 T.", "By Löwdin's projections in the DFT code, Ir's d orbitals hold 8.13 electrons, and dxy + dx²−y² − (dxz + dyz)/2 − dz² is −0.01, with z along the axis of Vzz. These counts move charge from anions to cations, so they compare only between sites with like neighbours, and to about 0.03 electron. A positive imbalance makes Vzz more positive, but uneven p orbitals, which aren't counted, often outweigh it.", "The isomer shift is against Ir metal, from the density at the nucleus by a straight line that is fitted to the measured shifts of 7 sites. So few sites make the known error itself unsure, and five of them are complex ions, which we calculated in salts of our own choice.", "The remaining notes are on the crystal's structure and ground state.", "In its magnetic order, a distortion strains the crystal by up to 0.2% and shifts atoms by up to 0.03 Å, which is averaged out in the structure that is given.", "The ground state's bands, in r²SCAN, touch or overlap only slightly, and that functional can close a real gap."]}, "run_times": {"this_property": ["r²SCAN single point with electric field gradients (24 atoms, 550 k-points, spin-polarised): 3.7 min on 16 vCPUs (Intel Xeon).", "r²SCAN single point with electric field gradients on a coarser k-mesh as a check (24 atoms, 294 k-points, spin-polarised): 2.1 min on 16 vCPUs (Intel Xeon).", "r²SCAN single point (24 atoms, 294 k-points, spin-polarised): 2.0 min on 16 vCPUs (Intel Xeon).", "Together these used 2.1 vCPU-hours."]}}